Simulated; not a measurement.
{"reaction": "[BH2(NEt2)]2 → 2 BH2(NEt2)", "what": "Splitting the dimer of (diethylamino)borane, in the gas", "ligands": {"NEt2": "diethylamido"}, "about": "Each species is calculated as one uncharged molecule in vacuum, in its lowest form found, whatever its form in a real solid, liquid or vapour. Molecules are chosen to fill series, and some have never been made.", "series": ["Splitting the dimer of MH2(NEt2), in the gas", "Splitting the dimer of B(NEt2)Z2, in the gas", "Splitting the dimer of BH2Z, in the gas"], "method": {"program": "The DFT code, in Gaussian basis sets, with all electrons and scalar relativity (X2C).", "structures": "Shapes, conformers and spins were searched with the learned potential OrbMol-v2. The lowest few of each spin were then relaxed in PBE0-D3(BJ), which also gave the harmonic vibrations. That used x2c-TZVPPall on C and H, and the energies' basis on other atoms.", "energies": "Single points on those structures, each with a search for lower electronic states, in x2c-TZVPPall (quadruple zeta from K on) with added diffuse functions, and with no counterpoise correction. Open shells are unrestricted, and so is a singlet where that lowers it. Each species has the spin that is lowest in ωB97M-V, which is the main method. ωB97M(2) is a double hybrid.", "CCSD(T)": "On restricted Hartree–Fock orbitals, in x2c-TZVPPall, plus MP2's change on going to x2c-QZVPPall with added diffuse functions. Hf to Hg instead have cc-pwCVTZ-PP and cc-pwCVQZ-PP, with core potentials. The valence is correlated, with any shells just under it, and the rest is frozen. It isn't extrapolated to a complete basis.", "thermal_terms": "An ideal gas at 1 bar, of rigid rotors with PBE0-D3(BJ)'s unscaled harmonic vibrations. The entropy of modes under about 100 cm⁻¹ is damped by Grimme's formula. Only one conformer counts, so entropies and free energies of floppy molecules are rough. All the methods share these terms, and the spin–orbit shift.", "charges_and_bond_orders": "Intrinsic charges and spin populations come from the DFT code's own form of intrinsic atomic orbitals, and bond orders are Wiberg–Mayer indices in similar orbitals.", "spin_orbit_coupling": "Only degenerate radicals' first-order lowering is counted, from their PBE0 orbitals, or for a free atom from the DFT code's built-in PBE atom."}, "check_against_measurements": "This reaction counts as unchecked, as the check had too few cases like it. On 20 measured enthalpies of splitting dimers (halides of Li, Na, K, Al, Ga, In, Sn and Fe, and Al2Me6), ωB97M-V is off by a mean of 5 kJ/mol (3.1%), and passes the marks that were set beforehand.", "check_of_the_search": "Of 139 random reactions that were searched again, with 2.5 times the effort and other random starts, 0 of 263 species and 2 of 32 saddles came out over 4 kJ/mol lower. The largest fall in a barrier was 41 kJ/mol (13%). The reaction enthalpies moved by a mean of 0.1 kJ/mol (0.04%). That leaves out 1 whose repeat hadn't ended.", "products_less_reactants": {"enthalpy_at_298_K_kJ_per_mol": {"ωB97M-V": 88.1, "PBE0-D3(BJ)": 92.4, "r²SCAN-D4": 82.4, "ωB97M(2)": 87.6, "CCSD(T)": 87.8}, "agreement": "The 5 values agree on its sign. They span 10 kJ/mol, or 11% of ωB97M-V's.", "its_parts_kJ_per_mol": {"ωB97M-V electronic energy": 99.4, "spin–orbit shift": 0.0, "PBE0-D3(BJ) zero-point energy": -16.7, "heating to 298 K": 5.4}, "PBE0-D3(BJ)_entropy_at_298_K_J_per_mol_K": 229, "ωB97M-V_Gibbs_energy_at_1_bar_kJ_per_mol": {"298 K": 20, "500 K": -26, "700 K": -71}, "D3(BJ)_dispersion's_part_of_PBE0's_value_kJ_per_mol": 29.5}, "ceilings_on_the_rate": {"method": "A rough ceiling, as no path was searched: the equilibrium constant, times the rate at which the two products would rejoin if every collision of hard spheres 5 Å across did so, and at most kT/h. A barrier to rejoining, a change of spin or the need to line up makes the real rate lower, perhaps by powers of ten. It's the forward rate alone, in the high-pressure limit, so a small molecule at a reactor's pressure can be far slower, and a surface far faster. The rates aren't checked against measurements, and an error of 10 kJ/mol changes one 8-fold at 300 °C. The methods share their entropies, whose error can be tenfold too, and isn't in the spread.", "200 °C": {"log10_of_the_rate_per_s": {"ωB97M-V": 11.7, "PBE0-D3(BJ)": 11.2, "r²SCAN-D4": 12.3, "ωB97M(2)": 11.7, "CCSD(T)": 11.7}, "spread_across_methods_in_powers_of_ten": 1.1, "in_ωB97M-V": {"set_by": "the products' parting", "ΔH_kJ_per_mol": 88, "log10_of_the_prefactor_of_exp(−ΔH/RT)_per_s": 21.4}}, "300 °C": {"log10_of_the_rate_per_s": {"ωB97M-V": 13.1, "PBE0-D3(BJ)": 12.9, "r²SCAN-D4": 13.1, "ωB97M(2)": 13.1, "CCSD(T)": 13.1}, "spread_across_methods_in_powers_of_ten": 0.2, "at the cap that kT/h sets": ["ωB97M-V", "r²SCAN-D4", "ωB97M(2)", "CCSD(T)"]}, "400 °C": "In every method it's at the cap that kT/h sets, 10^13.1 per s, so the energies don't limit it."}, "species": [{"species": "[BH2(NEt2)]2", "name": "(diethylamino)borane dimer", "formula": "C8H24B2N2", "spin": "singlet", "starts_relaxed": {"by the learned potential": 84, "by DFT, until clearly higher": 3}, "in_PBE0-D3(BJ)": {"bonds_to_the_centre": [{"ligand": "H", "count": 4, "distances_Å": {"B–H": 1.207}, "bond_order": 0.97, "relaxed_force_constant_N_per_m": 340, "ligand's_intrinsic_charge_e": -0.01}, {"ligand": "NEt2", "count": 2, "binds": "bridging", "distances_Å": {"B–N": [1.597, 1.597]}, "sum_of_those_bonds'_orders": 1.55, "ligand's_intrinsic_charge_e": 0.14}], "angles_degrees": {"H–B–H": [114], "H–B–N": [112], "N–B–N": [94]}, "distance_between_the_centres_Å": 2.176, "bond_order_between_the_centres": 0.04, "centre's_charge_e": {"intrinsic": -0.11, "Bader": 1.97}, "dipole_moment_D": 0.03, "highest_filled_level_eV": -7.34, "orbital_gap_eV": 7.17, "zero_point_energy_kJ_per_mol": 867.0, "entropy_at_298_K_J_per_mol_K": 480, "strongest_harmonic_infrared_bands_[cm⁻¹,km/mol]": [[1166, 222], [1222, 139], [2474, 230], [2533, 287], [3136, 209]], "atoms_Å": "B 0.000 0.000 0.000; H 0.313 -1.120 0.323; H -1.129 0.094 -0.417; C 1.407 1.465 3.371; C 0.912 0.452 2.361; N 0.294 1.052 1.165; C -0.848 1.926 1.490; C -1.955 1.233 2.254; H 0.591 2.015 3.842; H 2.080 2.183 2.900; H 1.957 0.954 4.163; H 1.745 -0.153 2.006; H 0.199 -0.239 2.819; H -1.230 2.297 0.540; H -0.481 2.798 2.039; H -2.810 1.904 2.351; H -2.285 0.336 1.726; H -1.648 0.946 3.261; B 1.338 1.709 0.151; H 1.005 2.825 -0.167; H 2.472 1.632 0.556; C 1.392 2.048 -3.059; C 0.439 1.227 -2.218; N 1.054 0.649 -1.009; C 2.208 -0.217 -1.314; C 1.883 -1.371 -2.238; H 1.873 2.820 -2.456; H 2.170 1.438 -3.521; H 0.842 2.540 -3.863; H -0.008 0.422 -2.807; H -0.383 1.853 -1.874; H 3.012 0.399 -1.726; H 2.567 -0.597 -0.359; H 2.749 -2.031 -2.318; H 1.631 -1.038 -3.246; H 1.047 -1.954 -1.848"}}, {"species": "BH2(NEt2)", "name": "(diethylamino)borane", "formula": "C4H12BN", "spin": "singlet", "starts_relaxed": {"by the learned potential": 32, "by DFT, until clearly higher": 3}, "in_PBE0-D3(BJ)": {"bonds_to_the_centre": [{"ligand": "H", "count": 2, "distances_Å": {"B–H": 1.198}, "bond_order": 0.98, "relaxed_force_constant_N_per_m": 367, "ligand's_intrinsic_charge_e": 0.0}, {"ligand": "NEt2", "count": 1, "distances_Å": {"B–N": 1.384}, "bond_order": 1.46, "relaxed_force_constant_N_per_m": 687, "ligand's_intrinsic_charge_e": 0.05}], "angles_degrees": {"H–B–H": [122], "H–B–N": [119]}, "centre's_charge_e": {"intrinsic": -0.05, "Bader": 1.97}, "dipole_moment_D": 2.06, "highest_filled_level_eV": -7.33, "orbital_gap_eV": 7.13, "zero_point_energy_kJ_per_mol": 425.1, "entropy_at_298_K_J_per_mol_K": 354, "strongest_harmonic_infrared_bands_[cm⁻¹,km/mol]": [[1526, 86], [2561, 121], [2640, 145], [3053, 68], [3130, 81]], "atoms_Å": "B 0.000 0.000 0.000; H 1.119 0.180 0.386; H -0.299 0.118 -1.154; C -2.672 -2.111 0.461; C -2.351 -0.627 0.521; N -0.977 -0.355 0.914; C -0.704 -0.482 2.338; C -1.184 0.711 3.146; H -2.034 -2.608 -0.272; H -2.523 -2.599 1.425; H -3.713 -2.263 0.171; H -2.510 -0.177 -0.459; H -3.034 -0.127 1.214; H -1.168 -1.399 2.716; H 0.372 -0.599 2.459; H -2.261 0.862 3.049; H -0.683 1.621 2.814; H -0.966 0.564 4.206"}}], "notes_on_the_results": {"remarks": ["The dimer is bridged by 2 NEt2."]}, "run_times": ["search over shapes, conformers and spins, with the learned potential OrbMol-v2, 2 runs (18 to 36 atoms): 71 to 532 s each on 4 vCPUs (AMD EPYC).", "PBE0-D3(BJ) relaxations and vibrations, in the DFT code (36 atoms): 260 s on 16 vCPUs (AMD EPYC).", "single points in four functionals, with PBE0's charges and bond orders, in the DFT code (36 atoms): 174 s on 16 vCPUs (AMD EPYC).", "PBE0-D3(BJ) relaxations and vibrations, in the DFT code (18 atoms): 101 s on 8 vCPUs (AMD EPYC).", "single points in four functionals, with PBE0's charges and bond orders, in the DFT code (18 atoms): 72 s on 8 vCPUs (AMD EPYC).", "CCSD(T) in a triple-zeta basis, and MP2 in a quadruple-zeta one, in the DFT code (36 atoms): 67 s on one H200.", "CCSD(T) in a triple-zeta basis, and MP2 in a quadruple-zeta one, in the DFT code (18 atoms): 96 s on 16 vCPUs (AMD EPYC)."]}